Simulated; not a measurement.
{"formula": "NaMg4Bi3", "space_group": "R-3m", "property": "Bader charges", "method": {"name": "r²SCAN+rVV10, with Bader's analysis of the density", "program": "our DFT code", "known_error": "In our tests on over 100 crystals, our DFT code's and VASP's mean charges of an element differed by 0.01 e in the median, and by about 0.3 e at most, in perchlorates, where our DFT code's match a calculation with all the electrons."}, "notes": ["Sites are numbered by element in the order of the structure's list, and are given only where an element's atoms differ by 0.05 e or more.", "A Bader charge is not an oxidation state: in a salt it's usually smaller, and in an alloy it also counts how the atoms share the space.", "Our own script averages the atoms' charges, and gives any maximum of the density on a bond between two like atoms of a non-metal or metalloid to those atoms.", "The values leave out spin–orbit coupling.", "The remaining notes are on the crystal's structure and ground state.", "Without spin–orbit coupling, the gap in r²SCAN+rVV10 of a compound of Pb, Bi or Po can be far wider than the real one, as it is in PbTe and Bi₂Te₃.", "With spin–orbit coupling a gap in r²SCAN+rVV10 is usually too narrow, so it needn't be nearer the real one than the gap without."], "values": {"mean_charges_e": {"Na": 0.84, "Mg": 1.5, "Bi": -2.28}, "charges_of_unlike_sites_e": {"Bi1": -2.42, "Bi2": -2.21}, "mean_basin_volumes_Å3": {"Na": 10.6, "Mg": 8.8, "Bi": 63.2}}, "structure": {"cell": {"a": 4.786, "c": 35.585}, "sites": [["Na", "3a", 0, 0, 0], ["Mg", "6c", 0, 0, 0.2011], ["Mg", "6c", 0, 0, 0.4081], ["Bi", "3b", 0, 0, 0.5], ["Bi", "6c", 0, 0, 0.2804]], "relaxed_in": "r²SCAN+rVV10", "starting_structure": "a guess, made by putting other elements into another crystal's structure, and relaxing or resizing it with learned potentials"}, "ground_state": {"method": "r²SCAN+rVV10", "program": "our DFT code", "energy_above_hull_meV_per_atom": 0, "magnetic_order": "none"}, "run_times": {"this_property": ["Our DFT code, r²SCAN+rVV10 single point with Bader charges (8 atoms, 200 k-points): 37 s on 4 vCPUs (Intel Xeon)."]}}